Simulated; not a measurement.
{"material": "amorphous Sb₄₀As₂₀Te₄₀", "nominal_atomic_percent": {"As": 20.0, "Sb": 40.0, "Te": 40.0}, "how_its_cells_were_made": "A learned potential (a NEP) cooled 6 melts of about 100 atoms (starting temperature 1200 K) at 0.7 to 2.1 K/ps, under 0.3 GPa, and another, PET-MAD, annealed them. VASP, in r²SCAN+rVV10 without spin, then relaxed each glass's atoms and volume at 0 K. The melts were cooled under a load, which was chosen to bring six trial glasses near their measured densities. So fast a quench leaves more disorder than a real glass has, and the composition may really crystallise or unmix.", "cell": "Number 3 of 6. One cell's values scatter about the glass's.", "atoms_in_the_cell": {"As": 20, "Sb": 40, "Te": 40}, "structure": {"method": "A learned potential's quench, last relaxed in r²SCAN+rVV10 by our DFT code.", "cubic_cell_side_angstrom": 14.811, "positions_angstrom": {"As": [[4.76, 4.79, 14.75], [4.51, 2.92, 1.49], [13.98, 1.51, 11.12], [12.77, 8.44, 0.45], [11.58, 1.99, 8.5], [11.64, 11.12, 2.58], [13.35, 1.5, 0.03], [8.52, 8.62, 9.69], [12.17, 2.15, 12.76], [1.07, 4.48, 10.76], [12.49, 0.05, 9.73], [0.44, 11.98, 9.31], [4.07, 3.43, 5.52], [14.68, 5.7, 8.96], [7.05, 12.07, 10.44], [13.5, 11.73, 11.01], [14.76, 11.13, 13.09], [1.0, 7.82, 8.53], [2.15, 8.3, 10.63], [11.22, 5.74, 8.73]], "Sb": [[12.74, 4.84, 5.51], [8.15, 13.23, 3.98], [2.53, 11.15, 12.25], [6.84, 13.49, 6.6], [1.59, 2.53, 6.14], [2.42, 6.15, 14.11], [14.08, 9.49, 2.65], [7.68, 9.09, 3.72], [3.07, 7.93, 6.71], [9.5, 2.84, 4.73], [14.45, 14.17, 7.98], [5.39, 14.39, 12.86], [6.71, 0.51, 0.52], [6.56, 6.69, 0.69], [4.31, 14.08, 2.78], [10.82, 6.73, 1.97], [9.82, 10.91, 4.58], [5.68, 14.56, 9.46], [4.44, 8.7, 9.21], [9.52, 12.87, 11.17], [12.99, 4.85, 2.58], [12.39, 9.72, 9.56], [3.22, 5.93, 11.27], [11.12, 10.56, 0.01], [14.1, 10.08, 6.76], [2.1, 13.57, 10.72], [8.61, 4.75, 1.6], [7.95, 10.85, 8.18], [1.6, 13.69, 3.93], [2.48, 1.54, 0.42], [6.0, 3.95, 12.52], [2.96, 4.41, 3.24], [12.85, 6.94, 10.57], [9.4, 0.48, 7.73], [12.65, 13.62, 2.49], [5.24, 0.75, 5.13], [3.22, 8.75, 2.44], [4.32, 11.95, 6.15], [6.24, 9.06, 6.31], [6.34, 10.93, 14.75]], "Te": [[8.2, 0.77, 10.41], [8.72, 9.17, 0.63], [6.49, 9.94, 11.84], [10.21, 9.74, 11.4], [11.6, 2.58, 1.73], [0.4, 12.81, 1.46], [0.86, 1.61, 3.38], [12.78, 4.68, 12.87], [8.44, 13.05, 14.73], [12.67, 8.38, 4.91], [12.85, 2.03, 6.14], [2.23, 2.57, 9.24], [10.08, 5.7, 12.84], [6.91, 6.45, 7.21], [3.62, 12.73, 14.37], [5.05, 2.57, 9.21], [5.54, 11.49, 2.92], [10.05, 7.87, 7.66], [4.0, 11.46, 8.88], [14.54, 8.51, 13.27], [0.94, 7.12, 2.21], [0.74, 5.21, 5.6], [10.38, 0.05, 4.83], [4.03, 8.71, 14.52], [7.17, 2.36, 3.32], [7.14, 6.67, 12.65], [8.13, 2.63, 13.99], [10.51, 12.48, 8.51], [1.7, 10.41, 5.32], [3.68, 1.77, 12.62], [8.2, 3.14, 7.21], [0.75, 3.64, 14.6], [13.1, 12.68, 5.95], [9.46, 4.65, 10.33], [11.5, 14.31, 14.8], [3.0, 14.44, 6.9], [4.86, 6.58, 3.44], [0.23, 14.47, 12.65], [4.31, 5.42, 7.52], [8.95, 6.43, 4.14]]}}, "density": {"method": "The volume that VASP's r²SCAN+rVV10 gave after the learned potential's quench.", "known_error": "It was about 4% under the measured density in 32 chalcogenide glasses and films.", "g_per_cm3": 5.86}, "thermal_conductivity": {"method": "Calculated by the harmonic theory of Allen and Feldman, in r²SCAN+rVV10 without spin, by our plane-wave PAW DFT code. That relaxed the cell's atoms again at its volume, to 0.003 eV/Å, and found its force constants by perturbation theory, at 300 eV and Γ. They were interpolated to 4×4×4 wavevectors. The long-ranged forces of the Born charges are left out in this cell, where the filled and empty levels at that k-point, which may be a defect's, lie within 0.5 eV, and the levels there are smeared by 0.05 eV. A mode's diffusivity sums its couplings to the others by the heat flux, and we gave that sum's delta function a Gaussian's standard deviation of 0.29 meV, which is four spacings of the lower half of the modes. The modes have Bose–Einstein statistics, and the structure is frozen at every temperature. Anharmonicity, the long free paths of sound waves, any electrons' heat and a film's interfaces are left out.", "known_error": "It usually reads low, and it failed its check on changes. For about 35 chalcogenide glasses and films at room temperature, it gave a median of about 0.75 of the measured value, and 0.6 to 1.15 for eight in ten. Most bulk selenides read about 0.7, as did Ge₂Sb₂Te₅, the best-measured film, while one laboratory's films and two Te-rich glasses mostly read high. It followed the changes among bulk Ge–Ga–Se glasses, but among like tellurides it did worse than assuming none. Other temperatures are unchecked, and many such glasses soften or crystallise below 600 K.", "cautions": ["Some of these results are doubtful; see the notes after them."], "at_300_k_w_per_m_k": 0.175, "along_x_y_and_z_at_300_k_w_per_m_k": [0.177, 0.194, 0.155], "by_temperature_w_per_m_k": {"100 K": 0.165, "150 K": 0.171, "200 K": 0.174, "250 K": 0.175, "300 K": 0.175, "400 K": 0.176, "500 K": 0.176, "600 K": 0.176}, "notes_on_the_results": {"cautions": ["In this cell, some interpolated modes away from Γ are imaginary, and are left out."]}}, "notes_on_the_results": {"remarks": ["3 of the 6 melts showed Bragg peaks at first, and ended amorphous only when cooled again, faster."]}, "run_times": ["r²SCAN+rVV10 relaxation, perturbation theory and Allen–Feldman sums in our DFT code (100 atoms): 3,103 s on 16 vCPUs (AMD EPYC)."]}